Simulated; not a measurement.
{"formula": "LiIn2NpCl6", "space_group": "C2/m", "property": "refractive index and optical absorption", "method": {"name": "r²SCAN+rVV10 by independent particles, moved to HSE06's gap, without excitons, local fields, phonons or spin–orbit coupling", "program": "dft", "known_error": "We have no test on magnets, and in our tests on 54 other crystals with direct gaps over 1.2 eV, it missed the refractive index measured below the gap by 3% on average."}, "notes": ["In a magnet one shift for all transitions is crude, and those within an ion's own shell, which colour many such crystals, are missing. With Np, spin–orbit coupling could lower the edge by anything from almost nothing to about 1.2 eV, and no value from this spectrum is corrected for that. If p, d or f levels of Np form a band edge, spin–orbit coupling mixes them, which can brighten a weak or forbidden transition, though not one that parity forbids, and can shrink the spread between polarisations. r²SCAN+rVV10 misplaces the f levels of Np, so the transitions from or to them are unreliable.", "Spin–orbit coupling, which is left out, splits a partly filled f shell, and may change the gap and this spectrum markedly.", "The onsets share the error of HSE06's gap. We have no test on such magnets, and in our tests on four magnetic dioxides of actinides HSE06 missed the measured gap by 0.3 eV on average.", "Coordinates of k are in the reciprocal axes of the conventional cell.", "The remaining notes are on the crystal's structure and ground state.", "A partly filled 5f shell has several states in r²SCAN, and a calculation can end in one that is up to 0.1 eV per atom above the lowest, with another gap and another ranking of the magnetic orders.", "The ground state's moments on neptunium are the spins alone, without the orbital moments that spin–orbit coupling brings. The real moments on neptunium, and their order, may be quite different, or they may vanish.", "r²SCAN puts the filled 5f levels of neptunium too high and the empty ones too low, so the real gap may be much wider than r²SCAN's, as it was by 1.5 to 2 eV in our tests of three dioxides.", "With spin–orbit coupling a gap in r²SCAN+rVV10 is usually too narrow, so it needn't be nearer the real one than the gap without.", "r²SCAN+rVV10 can choose the wrong magnetic order, or give one to a crystal that really has none."], "caution": "The crystal's structure or ground state is in some doubt; see the notes after the results.", "values": {"refractive_index_at_long_wavelengths": 1.95, "electronic_permittivity": 3.78, "refractive_index_at_589_nm": 2.01, "refractive_index_at_589_nm_by_polarisation": {"along b": 1.99, "at 12° from a": 1.99, "at 47° from c": 2.04}, "birefringence_at_long_wavelengths": 0.044, "birefringence_at_589_nm": 0.055, "abbe_number": 21, "onset_of_direct_absorption_at_1_per_μm_eV": 3.25, "onset_above_band_gap_eV": 0.35, "onset_of_direct_absorption_at_10_per_μm_eV": 4.55, "direct_absorption_at_589_nm_per_μm": 0, "efficiency_of_an_ideal_solar_cell_0.5_μm_thick_by_direct_absorption_percent": 2.4}, "structure": {"cell": {"a": 12.348, "b": 7.167, "c": 7.509, "beta": 124.97}, "sites": [["Li", "2a", 0, 0, 0], ["In", "4i", 0.264, 0, 0.7886], ["Np", "2d", 0, 0.5, 0.5], ["Cl", "4i", 0.2373, 0, 0.3207], ["Cl", "8j", 0.0535, 0.2457, 0.813]], "relaxed_in": "r²SCAN+rVV10", "starting_structure": "a calculated one from the Alexandria database"}, "ground_state": {"method": "r²SCAN+rVV10", "program": "dft", "energy_above_hull_meV_per_atom": 63, "magnetic_order": "ferromagnetic", "kind_of_order_is_decided_in_this_method": false}, "notes_on_the_results": {"notes": ["Every transition is moved up by 1.22 eV, which makes the least direct gap 2.97 eV, as in HSE06. The band gap in HSE06 is 2.89 eV, and without phonons nothing is absorbed between the two.", "The transition across r²SCAN+rVV10's least direct gap, at the zone-boundary point k = (1, 0, 0), is weak: its Kane energy 2|p|²/m is 0.03 eV, as a mean over polarisations. The first transition at that point whose mean Kane energy is 1 eV or more lies 1.58 eV higher.", "Some polarisation reaches 1 per μm at 3.00 eV, and at 3.79 eV all of them do, a spread of 0.79 eV. The first polarisation lies nearly perpendicular to the ab plane and the last at 4° from a, 87° apart. In between, the strongest absorption falls back to 0.58 per μm, at 3.12 eV.", "Up to 10 eV, the mean ε₂, smoothed by 0.1 eV, has peaks of 3.6 at 5.6 eV and 6.3 at 7.3 eV.", "Sunlight (AM1.5G) offers 2.5 mA/cm² above the band gap of 2.89 eV, of which a film 500 nm thick on a mirror, with no reflection at its front, absorbs 1.0 by direct transitions. With only the radiative loss of a perfect absorber with that gap, a film's efficiency would be 2.4%.", "The remaining notes are on the crystal's structure and ground state.", "The magnetic order is undecided, since the lowest states are too close to rank with confidence.", "The magnetic order is in doubt, since the runs that ranked the orders may have filled the orbitals differently."]}, "run_times": {"this_property": ["HSE06 single point with band energies, 2 runs (10 atoms, 3×3×3 k-mesh, bands at 5 k-points, spin-polarised): 99 s to 6.7 min each on 16 vCPUs.", "PBEsol+U single point, 3 runs (10 atoms, 2×2×2 k-mesh, spin-polarised): 14 to 57 s each on 4 vCPUs (Intel Xeon), summing to 1.9 min.", "PBEsol+U search for the lowest filling of the orbitals (10 atoms, 2×2×2 k-mesh, spin-polarised, light settings): 91 s on 4 vCPUs (Intel Xeon).", "r²SCAN+rVV10 single point with independent-particle optics, 2 runs (10 atoms, 5×5×5 k-mesh, spin-polarised): 53 s (1 k-point for the optics, 31 empty bands) and 7.6 min (62 empty bands, k·p interpolation between the k-points) on 16 vCPUs.", "Together these used 4.7 vCPU-hours."]}}